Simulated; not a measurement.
{"formula": "Ra2AmNbO6", "space_group": "Fm-3m", "property": "Bader charges", "method": {"name": "r²SCAN, with Bader's analysis of the density", "program": "our DFT code", "known_error": "In our tests on over 100 crystals, our DFT code's and VASP's mean charges of an element differed by 0.01 e in the median, and by about 0.3 e at most, in perchlorates, where our DFT code's match a calculation with all the electrons."}, "notes": ["A Bader charge is not an oxidation state: in a salt it's usually smaller, and in an alloy it also counts how the atoms share the space.", "Our own script averages the atoms' charges, and gives any maximum of the density on a bond between two like atoms of a non-metal or metalloid to those atoms.", "The values leave out spin–orbit coupling.", "The remaining notes are on the crystal's structure and ground state.", "Nearly all the compounds of Am and Ra from which the hull is built are copies of like elements' compounds, so a missing competing phase is likelier than usual.", "A partly filled 5f shell has several states in r²SCAN, and a calculation can end in one that is up to 0.1 eV per atom above the lowest, with another gap and another ranking of the magnetic orders. In our tests against measurement, r²SCAN bound trivalent americium too weakly, by about 0.8 eV for each Am atom, and tetravalent by 0.4. So it can make americium divalent where it really isn't.", "The ground state's moments on americium are the spins alone, without the orbital moments that spin–orbit coupling brings. In trivalent americium, the usual kind, the orbital moment cancels the spin, so americium may really have no moment.", "r²SCAN puts the filled 5f levels of americium too high and the empty ones too low, so the real gap may be much wider than r²SCAN's, as it was by 1.5 to 2 eV in our tests of three dioxides.", "r²SCAN can choose the wrong magnetic order, or give one to a crystal that really has none."], "caution": "The crystal's structure or ground state is in some doubt; see the notes after the results.", "structure": {"cell": {"a": 8.662}, "sites": [["Ra", "8c", 0.25, 0.25, 0.25], ["Am", "4a", 0, 0, 0], ["Nb", "4b", 0.5, 0.5, 0.5], ["O", "24e", 0.2685, 0, 0]], "relaxed_in": "r²SCAN", "starting_structure": "a guess, made by putting other elements into another crystal's structure, with its cell estimated from like compounds, by learned potentials and a fit to DFT's volumes"}, "values": {"mean_charges_e": {"Ra": 1.62, "Am": 2.04, "Nb": 2.84, "O": -1.35}, "mean_basin_volumes_Å3": {"Ra": 26.2, "Am": 16.8, "Nb": 8.9, "O": 14.0}}, "ground_state": {"method": "r²SCAN", "program": "our DFT code", "energy_above_hull_meV_per_atom": 0, "magnetic_order": "ferromagnetic", "kind_of_order_is_decided_in_this_method": false}, "notes_on_the_results": {"notes": ["The remaining notes are on the crystal's structure and ground state.", "The magnetic order is undecided, since the lowest states are too close to rank with confidence.", "A distortion to a lower symmetry strains the crystal by up to 1.3% and shifts atoms by up to 0.03 Å, which is averaged out in the structure that is given."]}, "run_times": {"this_property": ["Our DFT code, r²SCAN single point with Bader charges (10 atoms, 6×6×6 k-mesh, spin-polarised): 55 s on 4 vCPUs (Intel Xeon)."]}}